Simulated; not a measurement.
{"formula": "Ti3NbO8", "space_group": "Cmc2_1", "property": "a calculation that gave no result", "of": {"calculation": "magnetocrystalline anisotropy", "settings": {"functional": "r2SCAN", "self-consistent": false}}, "method": {"name": "magnetocrystalline anisotropy, for the crystal as relaxed in r²SCAN+U (U = 1.4 eV on Ti)", "program": "dft"}, "notes": ["The remaining notes are on the crystal's structure and ground state.", "r²SCAN+U can choose the wrong magnetic order, or give one to a crystal that really has none."], "caution": "The crystal's structure or ground state is in some doubt; see the notes after the results.", "structure": {"cell": {"a": 5.932, "b": 10.398, "c": 9.249}, "sites": [["Ti", "4a", 0, 0.1716, 0], ["Ti", "8b", 0.2386, 0.4224, 0.0013], ["Nb", "4a", 0, 0.3232, 0.2812], ["O", "4a", 0, 0.0062, 0.0927], ["O", "4a", 0, 0.1678, 0.388], ["O", "4a", 0, 0.3319, 0.8919], ["O", "4a", 0, 0.4764, 0.131], ["O", "8b", 0.2153, 0.2639, 0.1238], ["O", "8b", 0.2414, 0.4104, 0.3891]], "relaxed_in": "r²SCAN+U (U = 1.4 eV on Ti)", "starting_structure": "a calculated one from the Alexandria database"}, "ground_state": {"method": "r²SCAN+U", "program": "dft", "energy_above_hull_meV_per_atom": 103, "magnetic_order": "antiferromagnetic", "kind_of_order_is_decided_in_this_method": false}, "notes_on_the_results": {"notes": ["The anisotropy is not settled, since the spins' response to spin–orbit coupling could not be solved in second variation. Self-consistent runs, which don't need that response, weren't made.", "The remaining notes are on the crystal's structure and ground state.", "The crystal's relaxation began in space group P6_3mc with 24 atoms in the primitive cell, and didn't keep that symmetry.", "Another structure of this formula, one from the Materials Project in space group C2/m, lies 95 meV per atom below the crystal.", "The magnetic order is undecided, since the lowest states are too close to rank with confidence.", "The gap depends on the order: in r²SCAN+U and on the same k-points, another state, with a net moment of 1.0 μB per formula unit, has a gap that is 0.21 eV narrower.", "Where a spin is spread over several atoms, as here, the gap in r²SCAN+U was mostly from a tenth to nearly all of HSE06's in our tests."]}, "run_times": {"this_calculation": ["r²SCAN single point with force-theorem magnetic anisotropy, stopped by an error (24 atoms, 75 k-points, spin-polarised): 2.3 min on 16 vCPUs (Intel Xeon).", "r²SCAN single point (24 atoms, 75 k-points, spin-polarised): 62 s on 16 vCPUs (Intel Xeon).", "pymatgen, Ewald sums of magnetic dipoles: 1 s on 4 vCPUs (AMD EPYC).", "Together these used 54 vCPU-minutes."]}}